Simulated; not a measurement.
{"formula": "NH4Be2(BO3)F2", "space_group": "R3", "property": "band gap", "method": {"name": "HSE06, without phonons or spin–orbit coupling, but for the values that name the coupling", "program": "dft"}, "notes": ["HSE06's band edges were sought on its k-mesh, at points where the ground state's bands lie at or near their edges, and where its own levels pointed to a narrower gap. So a place that symmetry doesn't fix is usually taken from those bands, and is only rough.", "Coordinates of k are in the reciprocal axes of the conventional cell."], "values": {"band_gap_eV": 8.06, "gap_type": "indirect, but nearly direct", "valence_top_at": "near k = (0, 0, 0.9)", "conduction_bottom_at": "Γ", "least_direct_gap_eV": 8.08, "least_direct_gap_at": "Γ", "band_gap_with_spin_orbit_eV": 8.05}, "measured": ["Measured on NH4Be2BO3F2 (R32): optical gap 8.12 eV (UV absorption edge)."], "structure": {"cell": {"a": 4.439, "c": 18.847}, "sites": [["N", "3a", 0, 0, 0], ["H", "3a", 0, 0, 0.0538], ["H", "9b", 0.08, 0.5424, 0.6493], ["Be", "3a", 0, 0, 0.1939], ["Be", "3a", 0, 0, 0.8011], ["B", "3a", 0, 0, 0.4986], ["O", "9b", 0.025, 0.6679, 0.1653], ["F", "3a", 0, 0, 0.2762], ["F", "3a", 0, 0, 0.7213]], "relaxed_in": "r²SCAN+rVV10", "starting_structure": "a calculated one from the Open Quantum Materials Database"}, "ground_state": {"method": "r²SCAN+rVV10", "program": "dft", "energy_above_hull_meV_per_atom": 0, "band_gap_eV": 6.66, "magnetic_order": "none"}, "notes_on_the_results": {"notes": ["The gap with spin–orbit coupling is HSE06's, less the 0.01 eV that the coupling takes from the gap in r²SCAN on this structure."], "on_the_method": {"known_error": "In our tests on 19 crystals other than halides to which it gave over 6 eV, HSE06 missed the measured gap, mostly an edge of absorption, by 0.65 eV on average, and was usually too narrow."}}, "run_times": {"this_property": ["HSE06 single point with band energies (13 atoms, 49 k-points, bands at 4 k-points): 11 s on 16 vCPUs (AMD EPYC).", "r²SCAN single point, 2 runs (13 atoms): 3 s (81 k-points) and 11 s (392 k-points) on 4 vCPUs (AMD EPYC).", "r²SCAN single point with band energies, 2 runs (13 atoms, 81 k-points): 8 s (bands at 10 k-points) and 10 s (bands at 98 k-points) on 4 vCPUs (AMD EPYC).", "r²SCAN+SOC single point with band energies (13 atoms, 81 k-points, with a search for the band edges over many further k-points): 14 s on 16 vCPUs (AMD EPYC).", "Together these used 8.8 vCPU-minutes.", "Of these, the runs added for a study of the band edges with spin–orbit coupling (methods run: r²SCAN, r²SCAN+SOC) used 5.9 vCPU-minutes.", "A calculation may also rest on runs that weren't added for it."]}}